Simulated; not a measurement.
{"material": "amorphous LaAlO₃", "defect": "interstitial Li", "method": "These results are calculated by density functional theory, in the hybrid HSE06 unless a key names another functional. The film is modelled by 6 periodic cells, with no surface, which were chosen from 8 for a low energy and a wide gap. First the learned potential PET-MAD-S 1.6 quenched them from the melt at about 60 K/ps, with springs to keep hot anions from pairing. r²SCAN then aged each by keeping whichever of over 100 local disturbances lowered it, and r²SCAN+rVV10 relaxed it to zero stress. Plain r²SCAN then relaxed its atoms once more. Each site is a random hollow of a cell. The film only relaxes about the defect, and isn't melted or annealed with it, so an impurity that was there during growth may be bonded otherwise. The search can move the defect by a bond or more, and to another place at each charge. Our plane-wave PAW DFT code relaxed each charge at fixed volume and spin, first in r²SCAN (500 eV) from distorted starts and from the neighbouring charges' structures, and then in HSE06 (450 eV) from the best of those, at the k-point (¼, ¼, ¼), with Γ too for the band edges. Spin–orbit coupling and zero-point motion are left out. Charged cells have Kumagai and Oba's correction, and vertical levels that of Gake et al., both in our own code, with the film's dielectric constants from perturbation theory in r²SCAN, at Γ in one to three of its cells.", "known_error": "In our tests, mostly on vacancies, H and main-group guests in oxides and nitrides, a site's thermodynamic level in HSE06 moved by 0.05 eV in VASP at the same structures (root mean square), by 0.2 in a cell four times as large, and by 0.2 with 60% more starts, which moved a mean of six sites by 0.1. Most hardly moved, and a few by 1 eV or more. Those starts moved HSE06's vertical levels by 0.4 eV, and formation energies in both HSE06 and r²SCAN by 0.2, apart from two sites in Si₃N₄. Where we compared them, HSE06's gaps of such cells lay from about 1.5 eV under measured ones (SiO₂ and AlN) to about 1 over (Nb₂O₅), so whether a level near an edge is in a real film's gap isn't settled.", "check_against_measurements": "In HSE06, eleven vertical levels in amorphous oxides were 0.9 eV from measured absorption, photoemission and detrapping energies (root mean square), which misses our bar of 0.6, though an absorption also has the attraction that these leave out. The error in a change was 1.2 eV, against 2.1 for predicting none. HSE06's thermodynamic levels in two silicate glasses failed against redox potentials in melts: under 80% of pairs were in order, and changes were worse than predicting none. A melt compensates each charge and these cells don't, and the errors follow the defect's charge, by about 1 eV for each unit.", "definitions": "A level is the Fermi level at which two relaxed charges are equal in energy, whatever barrier lies between them. A vertical level keeps the atoms of its first charge, and has no attraction between electron and hole. Each method's edges are its own highest filled and lowest empty levels of the same cell with nothing added. They can be tail states, and they and the film's own traps can lie on the miscoordinated atoms that a fast quench leaves. U is the level at which a charge gains an electron less that at which it loses one. It is given only at sites where every carrier is on or beside the defect, and the spin on the Li changes in both steps with no bond between anions made or broken, so its mean needn't be the difference of the mean levels. A carrier counts as spread if under about half of it lies in a sphere of 15 atoms' volume. So small a cell can't hold a shallow, hydrogen-like state. A state with no unpaired electron is spin-restricted. Each method has its own state of each charge, which is the lowest that it found, except that one with a spread carrier has to be 0.7 eV lower to count, and one with a carrier trapped elsewhere 0.5 eV. Charges that weren't tried can be lower, as the film itself can trap further carriers. A bond is any contact within 0.45 Å of the covalent radii's sum that no third atom bridges at over 80°. Formation energies have the Fermi level at the method's own valence edge, and exchange atoms with bcc Li. They leave out what the glass itself gained, where undoing the defect shows a gain. If the Li held all the change, its formal valence would be the charge. An atom's spin or share is that in its Voronoi cell.", "charges_tried": ["+1", "0"], "site": "5 of 6", "place_angstrom": [11.97, 4.46, 4.47], "the_host_cells_atoms_by_number_of_bonds_in_r2scan": {"Al": {"4": 17, "5": 4}, "La": {"5": 2, "6": 3, "7": 13, "8": 3}, "O": {"3": 23, "4": 38, "5": 2}}, "structure_before_relaxing_made_from_the_r2scan_host": {"lattice_angstrom": [[12.096, -0.073, 0.108], [-0.079, 11.02, -0.047], [0.104, -0.046, 11.244]], "positions_angstrom": {"Al1": [0.77, 8.32, 5.55], "Al2": [2.89, 8.77, 4.11], "Al3": [4.6, 5.72, 1.09], "Al4": [5.71, 1.34, 2.55], "Al5": [9.34, 0.6, 2.74], "Al6": [5.94, 9.63, 8.11], "Al7": [11.64, 0.06, 6.78], "Al8": [9.26, 5.46, 4.61], "Al9": [7.1, 4.08, 8.03], "Al10": [11.42, 5.72, 6.35], "Al11": [1.93, 6.3, 7.54], "Al12": [6.08, 7.78, 10.46], "Al13": [5.08, 6.49, 6.6], "Al14": [11.59, 6.5, 3.32], "Al15": [3.02, 8.82, 7.15], "Al16": [7.51, 5.33, 10.33], "Al17": [8.92, 10.6, 7.87], "Al18": [7.37, 9.77, 1.69], "Al19": [12.08, 1.27, 9.54], "Al20": [9.85, -0.16, 10.96], "Al21": [2.77, 9.16, 10.23], "La22": [2.31, 1.0, 4.18], "La23": [10.64, 4.57, 9.66], "La24": [2.7, 2.01, 0.45], "La25": [9.86, 9.1, 4.39], "La26": [9.48, 7.28, 0.85], "La27": [8.74, 2.22, 5.39], "La28": [1.43, 6.04, 11.43], "La29": [11.6, 3.18, 2.11], "La30": [7.63, 3.83, 2.19], "La31": [2.76, 5.39, 3.71], "La32": [8.23, 7.25, 7.61], "La33": [3.66, 0.78, 8.26], "La34": [4.22, 4.38, 9.4], "La35": [6.47, 6.92, 3.92], "La36": [6.75, 1.45, 10.27], "La37": [4.19, 9.48, 1.5], "La38": [0.3, 10.07, 1.31], "La39": [5.9, 10.49, 5.09], "La40": [1.32, 3.11, 7.17], "La41": [5.02, 3.24, 5.57], "La42": [11.62, 8.39, 9.1], "O43": [11.49, 2.68, 8.63], "O44": [7.3, 10.29, 7.16], "O45": [4.6, 9.65, 7.0], "O46": [2.32, 9.49, 5.63], "O47": [11.35, 8.01, 2.48], "O48": [9.45, 2.34, 2.91], "O49": [8.75, 7.04, 5.16], "O50": [3.62, 3.14, 7.52], "O51": [7.16, 2.69, 7.01], "O52": [4.24, 8.27, 10.6], "O53": [6.11, 10.66, 2.53], "O54": [11.71, 9.58, 5.78], "O55": [2.76, 3.28, 4.66], "O56": [4.47, 2.16, 10.04], "O57": [4.62, 8.75, 3.91], "O58": [11.27, 0.91, 11.1], "O59": [-0.23, -0.1, 8.42], "O60": [3.54, 6.91, 1.84], "O61": [8.41, 5.06, 8.61], "O62": [12.29, 3.92, 11.41], "O63": [4.32, 0.97, 5.65], "O64": [11.53, 6.98, 5.07], "O65": [2.51, 9.65, 8.6], "O66": [7.77, 4.57, 4.43], "O67": [1.98, 5.44, 9.04], "O68": [6.65, 3.78, 9.73], "O69": [1.1, 1.65, 2.17], "O70": [12.77, 1.2, 6.09], "O71": [11.29, 6.51, 10.73], "O72": [5.56, -0.17, 9.3], "O73": [1.31, 8.35, 10.8], "O74": [10.83, -0.25, 2.89], "O75": [5.66, 6.04, -0.34], "O76": [2.19, 9.79, 2.88], "O77": [5.73, 5.24, 2.34], "O78": [1.04, 5.3, 6.37], "O79": [2.63, 10.62, 0.06], "O80": [8.4, 11.07, 4.15], "O81": [8.85, 0.26, 9.56], "O82": [6.43, 9.0, 0.47], "O83": [10.46, 9.27, 11.1], "O84": [8.1, 8.48, 2.64], "O85": [10.34, 4.51, 5.63], "O86": [10.87, 6.28, 7.9], "O87": [10.03, 5.63, 3.01], "O88": [1.72, 1.71, 9.43], "O89": [9.61, 9.0, 7.96], "O90": [6.29, 7.61, 6.07], "O91": [1.84, 7.41, 4.37], "O92": [8.64, 4.79, 0.24], "O93": [3.54, 7.05, 7.26], "O94": [5.81, 5.16, 7.52], "O95": [4.0, 1.18, 2.36], "O96": [3.38, 4.54, 0.5], "O97": [6.25, 8.08, 8.74], "O98": [9.91, 0.51, 6.69], "O99": [7.94, 7.06, 10.34], "O100": [1.18, 7.84, 7.22], "O101": [4.66, 5.67, 5.09], "O102": [8.62, 0.02, 1.17], "O103": [6.44, 2.14, 1.2], "O104": [12.73, 5.33, 2.68], "O105": [6.43, 2.05, 4.0], "Li106": [11.97, 4.46, 4.47]}}, "gap_in_hse06_ev": 5.19, "gap_in_r2scan_ev": 4.09, "levels": [{"charges": "+1/0", "above_valence_edge_in_hse06_ev": 4.59, "below_conduction_edge_in_hse06_ev": 0.6, "above_valence_edge_in_r2scan_ev": 3.73}], "states_in_hse06": [{"charge": "+1", "unpaired_electrons": 0, "lowest_of_the_charges_tried_at_fermi_levels": "below 4.59 eV", "formation_energy_in_r2scan_ev": -3.01, "correction_included_in_hse06_ev": 0.12, "bonds_of_the_added_Li": "O at 1.93, O at 1.97, O at 1.99 Å", "unpaired_electrons_tried_in_either_method": [0], "starts": {"HSE06": 1, "r²SCAN": 8}, "largest_force_ev_per_angstrom": 0.029, "relaxed_positions_of_atoms_that_moved_over_0.15_angstrom": {"Al14": [11.73, 6.41, 3.31], "La25": [9.73, 9.21, 4.76], "La28": [1.31, 6.16, 11.45], "La29": [11.56, 3.06, 1.99], "La31": [2.99, 5.46, 3.51], "La40": [1.26, 3.15, 7.5], "O43": [11.4, 2.67, 8.78], "O47": [11.92, 7.56, 2.03], "O55": [2.65, 3.37, 4.59], "O62": [12.17, 4.09, 11.44], "O70": [12.78, 1.34, 6.18], "O71": [11.25, 6.57, 10.59], "O74": [10.77, -0.56, 2.96], "O85": [10.48, 4.55, 5.5], "O87": [10.06, 5.77, 2.95], "O89": [9.63, 9.02, 7.74], "O97": [6.37, 8.18, 8.77], "O104": [12.73, 4.96, 3.14], "Li106": [12.93, 4.05, 4.82]}}, {"charge": "0", "unpaired_electrons": 1, "carriers": "on or beside the defect", "lowest_of_the_charges_tried_at_fermi_levels": "above 4.59 eV", "formation_energy_in_r2scan_ev": 0.72, "bonds_of_the_added_Li": "O at 1.95, O at 1.98, O at 2.05 Å", "atoms_with_most_spin": [{"atom": "Li106", "spin": 0.3}, {"atom": "La29", "spin": 0.13, "from_the_added_atom_angstrom": 3.2, "bonds": "O at 2.21, O at 2.26, O at 2.40, O at 2.55, O at 2.97 Å"}], "unpaired_electrons_tried_in_either_method": [1], "starts": {"HSE06": 1, "r²SCAN": 13}, "largest_force_ev_per_angstrom": 0.026, "relaxed_positions_of_atoms_that_moved_over_0.15_angstrom": {"Al7": [11.8, 0.05, 6.93], "Al14": [11.77, 6.44, 3.34], "Al19": [12.01, 1.24, 9.69], "La25": [9.77, 9.28, 4.79], "La27": [8.91, 2.3, 5.39], "La28": [1.3, 6.13, 11.51], "La29": [11.58, 3.0, 2.08], "La31": [3.02, 5.48, 3.49], "La40": [1.21, 3.15, 7.5], "O43": [11.36, 2.63, 8.79], "O47": [11.92, 7.61, 2.07], "O51": [7.25, 2.78, 6.93], "O54": [11.84, 9.65, 5.8], "O55": [2.75, 3.37, 4.49], "O59": [-0.3, -0.15, 8.57], "O60": [3.52, 7.02, 1.68], "O62": [12.18, 4.07, 11.49], "O66": [7.82, 4.72, 4.3], "O69": [1.08, 1.46, 2.08], "O70": [13.19, 1.05, 6.56], "O72": [5.57, -0.07, 9.17], "O74": [10.76, -0.51, 2.96], "O87": [10.1, 5.82, 3.0], "O88": [1.64, 1.72, 9.57], "O89": [9.66, 9.01, 7.75], "O97": [6.4, 8.22, 8.77], "O104": [12.78, 5.01, 3.09], "Li106": [12.99, 3.99, 4.74]}}]}